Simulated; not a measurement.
{"formula": "MgIrAl", "space_group": "P-62m", "property": "Mössbauer parameters", "of": {"nucleus": "193Ir"}, "method": {"name": "r²SCAN", "program": "dft", "known_error": "These runs use's own PAW data, which differ from the ground state's."}, "notes": ["Spin–orbit coupling is left out, which can move the gradients at and beside Ir. In our tests it moved some heavy elements' by next to nothing, and Bi's in Bi₂Se₃ by over half."], "caution": "Some of these results are doubtful; see the notes after them.", "structure": {"cell": {"a": 6.452, "c": 4.054}, "sites": [["Mg", "3f", 0.4224, 0, 0], ["Ir", "1a", 0, 0, 0], ["Ir", "2d", "1/3", "2/3", 0.5], ["Al", "3g", 0.7517, 0, 0.5]], "relaxed_in": "r²SCAN", "starting_structure": "a calculated one from the Alexandria database"}, "values": {"sites": {"Ir1": {"isomer_shift_mm_per_s": 1.63, "quadrupole_splitting_mm_per_s": -2.84, "Vzz_1e21_V_per_m2": -18.4, "asymmetry": 0, "Vzz_axis": "along c"}, "Ir2": {"isomer_shift_mm_per_s": 1.6, "quadrupole_splitting_mm_per_s": -0.09}}, "mean_isomer_shift_mm_per_s": 1.61}, "ground_state": {"method": "r²SCAN", "program": "dft", "energy_above_hull_meV_per_atom": 110, "magnetic_order": "none"}, "notes_on_the_results": {"notes": ["The parameters are for atoms at rest. Velocities are for the γ ray of 73 keV. The splitting has the sign of eQVzz, for the ground level's tabulated quadrupole moment Q of +751 mb (Stone, IAEA, INDC(NDS)-0833, 2021). A site's number counts its element's sites in the structure's order.", "At Ir2, a coarser mesh of k-points changes the quadrupole splitting by 0.05 mm/s.", "So its gradient, in 10²¹ V/m², isn't given as a value: Vzz = −0.55 along c and η = 0.", "By Löwdin's projections in the DFT code, Ir1's d orbitals hold 8.49 electrons, and dxy + dx²−y² − (dxz + dyz)/2 − dz² is +0.16, with z along the axis of Vzz; Ir2's d orbitals hold 8.57 electrons, and dxy + dx²−y² − (dxz + dyz)/2 − dz² is −0.22, with z along the axis of Vzz. These counts move charge from anions to cations, so they compare only between sites with like neighbours, and to about 0.03 electron. A positive imbalance makes Vzz more positive, but uneven p orbitals, which aren't counted, often outweigh it.", "The isomer shift is against Ir metal, from the density at the nucleus by a straight line that is fitted to the measured shifts of 7 sites. So few sites make the known error itself unsure, and five of them are complex ions, which we calculated in salts of our own choice."]}, "run_times": {"this_property": ["r²SCAN single point with electric field gradients (9 atoms, 3,380 k-points): 50 s on 4 vCPUs (Intel Xeon).", "r²SCAN single point with electric field gradients on a coarser k-mesh as a check (9 atoms, 1,600 k-points): 29 s on 4 vCPUs (Intel Xeon).", "r²SCAN single point (9 atoms, 768 k-points): 26 s on 4 vCPUs (Intel Xeon).", "Together these used 7.0 vCPU-minutes."]}}